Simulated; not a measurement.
{"formula": "W2RuIr", "space_group": "Pmma", "property": "Bader charges", "method": {"name": "r²SCAN, with Bader's analysis of the density", "program": "our DFT code", "known_error": "In our tests on over 100 crystals, our DFT code's and VASP's mean charges of an element differed by 0.01 e in the median, and by about 0.3 e at most, in perchlorates, where our DFT code's match a calculation with all the electrons."}, "notes": ["Sites are numbered by element in the order of the structure's list, and are given only where an element's atoms differ by 0.05 e or more.", "A Bader charge is not an oxidation state: in a salt it's usually smaller, and in an alloy it also counts how the atoms share the space.", "Our own script averages the atoms' charges, and gives any maximum of the density on a bond between two like atoms of a non-metal or metalloid to those atoms.", "Electrons between the atoms, as in an electride, count as an atom's unless the density has a maximum there.", "The values leave out spin–orbit coupling."], "values": {"mean_charges_e": {"W": 0.76, "Ru": -0.52, "Ir": -1.01}, "charges_of_unlike_sites_e": {"W1": 0.69, "W2": 0.84}, "mean_basin_volumes_Å3": {"W": 13.6, "Ru": 15.1, "Ir": 17.0}}, "structure": {"cell": {"a": 3.922, "b": 3.852, "c": 7.843}, "sites": [["W", "2e", 0.25, 0, 0.1239], ["W", "2e", 0.25, 0, 0.6265], ["Ru", "2f", 0.25, 0.5, 0.8733], ["Ir", "2f", 0.25, 0.5, 0.3759]], "relaxed_in": "r²SCAN", "starting_structure": "a calculated one from the Alexandria database"}, "ground_state": {"method": "r²SCAN", "program": "our DFT code", "energy_above_hull_meV_per_atom": 90, "magnetic_order": "none"}, "run_times": {"this_property": ["Our DFT code, r²SCAN single point with Bader charges (8 atoms, 800 k-points): 19 s on 4 vCPUs (AMD EPYC)."]}}